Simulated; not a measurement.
{"formula": "Ti2RhPt", "space_group": "P4/mmm", "property": "orbital make-up of the electronic states", "method": {"name": "r²SCAN, with Löwdin's projections of the states", "program": "our DFT code", "known_error": "In our tests on 61 crystals, our DFT code and VASP agreed within 0.05 eV on a centre and 1 point on a share nine times in ten, but another choice of orbitals often changes a share by 10 to 60% of itself, and typically moves a centre by 0.1 eV, or by 0.3 for an early metal's d and 0.7 for a metal's p."}, "notes": ["Our DFT code projects the states on free atoms' orbitals, made orthogonal by Löwdin's method, and our own script averages over energy, so counts and shares are approximate.", "A shell's centre is the mean energy of the middle 80% of its filled states, over all its element's atoms, and its marks are the means around their 10% and 90% points. Its count includes its share of the bonds, so a formally empty shell has one too.", "Energies are from the Fermi level, and states are counted down to −12 eV, or −17 for Ti 3d. A shell may have gaps between its marks, so its centre is a mean and needn't be a level. Weight in a distant band can pull a mark far out, and the centre too.", "Densities of states are of both spins, and are converged to about 5%, except beside narrow peaks and in dips. Those at the Fermi level are averaged over about 0.1 eV, so beside a steep edge they take in its tail.", "The rest of the states lies in shells that aren't named, such as most elements' outer s, or in no orbital, as between the atoms. Most metals' empty p shells aren't projected on, so their neighbours' counts and shares take in part of that weight.", "These states are calculated without spin–orbit coupling, which would split Pt 5d.", "The remaining notes are on the crystal's structure and ground state.", "r²SCAN can give a metal moments that are too large, or that the real one lacks, and can choose the wrong order."], "structure": {"cell": {"a": 4.047, "c": 3.677}, "sites": [["Ti", "2e", 0, 0.5, 0.5], ["Rh", "1a", 0, 0, 0], ["Pt", "1c", 0.5, 0.5, 0]], "relaxed_in": "r²SCAN", "starting_structure": "a calculated one from the Alexandria database"}, "values": {"filled_shells": {"Ti 3d": {"electrons_per_atom": 2.8, "centre_eV": -2.21, "lower_mark_eV": -5.1, "upper_mark_eV": -0.3}, "Rh 4d": {"electrons_per_atom": 8.3, "centre_eV": -3.06, "lower_mark_eV": -5.0, "upper_mark_eV": -1.6}, "Pt 5d": {"electrons_per_atom": 8.9, "centre_eV": -4.28, "lower_mark_eV": -5.4, "upper_mark_eV": -2.3}}, "states_at_the_fermi_level_per_eV_per_atom": 0.72, "mean_states_per_eV_per_atom_in_ranges_from_the_fermi_level": {"−1.5 to 0 eV": 0.72, "−0.3 to 0 eV": 0.84, "0 to 0.3 eV": 0.74, "0 to 1.5 eV": 1.09}, "shares_at_the_fermi_level_percent": {"Ti 3d": 71, "Rh 4d": 9, "Pt 5d": 6, "the rest": 14}, "states_at_the_fermi_level_per_eV_per_atom_of_its_element": {"Ti 3d": 1.02, "Rh 4d": 0.27, "Pt 5d": 0.18}}, "ground_state": {"method": "r²SCAN", "program": "our DFT code", "energy_above_hull_meV_per_atom": 19, "magnetic_order": "antiferromagnetic"}, "notes_on_the_results": {"notes": ["Within 1.5 eV of the Fermi level the density of states, per eV and atom and averaged over about 0.1 eV, is highest (1.63) at +1.35 eV. Within 1.5 eV of the Fermi level it is lowest (0.56) at −1.00 eV."]}, "run_times": {"this_property": ["Our DFT code, r²SCAN single point with density of states (8 atoms, 405 k-points, 2,304-point k-mesh for the density of states, spin-polarised): 14 s on 16 vCPUs (AMD EPYC)."]}}